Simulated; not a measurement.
{"formula": "MgPd6Bi", "space_group": "P4/mmm", "property": "plasma frequency and Fermi velocity", "method": {"name": "r²SCAN", "program": "The DFT code and BoltzTraP2 26.3.1", "known_error": "In our tests on 28 metals, its plasma frequencies missed the measured ones by 13% in the median and were mostly too high, most of all in the magnets Fe and FeSn, at 1.7 and 2.6 times the measured."}, "notes": ["BoltzTraP2 interpolated the bands from 385 irreducible k-points. The sums over the Fermi surface are at 300 K, without spin–orbit coupling. The plasma frequency is Drude's, unscreened. All electrons are taken to have one mean free path λ, which isn't calculated. Correlations that make electrons heavier are left out."], "structure": {"cell": {"a": 5.653, "c": 4.05}, "sites": [["Mg", "1a", 0, 0, 0], ["Pd", "2f", 0, 0.5, 0], ["Pd", "4k", 0.2438, 0.2438, 0.5], ["Bi", "1c", 0.5, 0.5, 0]], "relaxed_in": "r²SCAN", "starting_structure": "a calculated one from the Alexandria database"}, "values": {"plasma_frequency_eV": 3.87, "rms_fermi_velocity_1e5_m_per_s": 4.05, "resistivity_times_mean_free_path_1e-16_ohm_m2": 16.2, "lowest_plasma_frequency_eV": 3.81, "highest_plasma_frequency_eV": 3.9, "resistivity_times_mean_free_path_along_best_axis_1e-16_ohm_m2": 15.6, "resistivity_times_mean_free_path_along_worst_axis_1e-16_ohm_m2": 17.5}, "ground_state": {"method": "r²SCAN", "program": "dft", "energy_above_hull_meV_per_atom": 0, "magnetic_order": "none"}, "notes_on_the_results": {"notes": ["The plasma frequency is 3.90 eV in the ab plane and 3.81 along c, with a root mean square of 3.87. On their own k-mesh, these sums have 0.57 states per eV and atom at the Fermi level.", "The resistivity times λ is 15.6 × 10⁻¹⁶ Ω m² in the ab plane and 17.5 along c, with a harmonic mean of 16.2."]}, "run_times": {"this_property": ["r²SCAN single point with band energies, 2 runs (8 atoms, 350 k-points): 14 s (bands at 69 k-points) and 15 s (bands at 164 k-points) on 4 vCPUs (AMD EPYC).", "r²SCAN single point with band energies, 3 runs (8 atoms, 350 k-points): from 10 s (bands at 385 k-points) to 17 s (bands at 320 k-points) on 16 vCPUs (AMD EPYC), summing to 40 s.", "BoltzTraP2, band interpolation and Boltzmann transport, 3 runs (8 atoms, 7 bands): from 6 s (164 irreducible k-points) to 8 s (385 irreducible k-points) on 4 vCPUs (AMD EPYC), summing to 21 s.", "Together these used 14 vCPU-minutes."]}}